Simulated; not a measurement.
{"formula": "Ba2SiO4", "space_group": "Pnma", "property": "relaxed structure and ground state", "method": {"name": "HSEsol", "program": "dft", "in_general": "The crystal is relaxed with density functional theory in a plane-wave PAW code, using HSEsol, a hybrid of PBEsol with a quarter of exact exchange at short range, with spin. DFT starts from a learned potential's guess (PET-MAD or PET-OMat) where that lies near the starting structure, and from the starting structure too where the guess goes far. A few collinear magnetic orders are tried wherever a moment survives, and the relaxation keeps the starting symmetry unless such an order lowers it. All this is at 0 K, for perfectly ordered crystals, without zero-point energy, spin–orbit coupling, a Hubbard U or long-range dispersion forces. Here r²SCAN relaxes each crystal first and searches its magnetic orders. HSEsol then relaxes it again on a coarser k-mesh, and its energy is corrected to the usual mesh by the change that r²SCAN shows between the two. In HSE06, where we tested it, that leaves an error of about 2 meV per atom in an insulator, and up to 20 in a metal. Where both functionals give a crystal no moments and a gap of over 0.15 eV, and r²SCAN shows that the coarser mesh displaces its structure, that is corrected in the same way.", "caveats": ["HSEsol keeps HSE06's screening length, which HSE06's authors chose partly by its agreement with 13 solids' measured band gaps, and this crystal may have been among them."]}, "structure": {"cell": {"a": 7.434, "b": 5.735, "c": 10.156}, "sites": [["Ba", "4c", 0.009, 0.25, 0.1942], ["Ba", "4c", 0.3398, 0.25, 0.9165], ["Si", "4c", 0.2723, 0.25, 0.5791], ["O", "4c", 0.1939, 0.25, 0.428], ["O", "4c", 0.4902, 0.25, 0.5839], ["O", "8d", 0.1921, 0.0174, 0.6494]], "relaxed_in": "HSEsol", "starting_structure": "a calculated one from the Materials Project", "before_relaxation": {"space_group": "Pnma", "cell": {"a": 7.559, "b": 5.828, "c": 10.284}, "sites": [["Ba", "4c", 0.0081, 0.25, 0.1937], ["Ba", "4c", 0.3398, 0.25, 0.9149], ["Si", "4c", 0.2717, 0.25, 0.5801], ["O", "4c", 0.1927, 0.25, 0.4303], ["O", "4c", 0.4873, 0.25, 0.5839], ["O", "8d", 0.1935, 0.0198, 0.6509]]}}, "values": {"volume_Å3_per_atom": 15.46, "density_g_per_cm3": 5.63, "formation_energy_eV_per_atom": -3.185, "band_gap_eV": 6.42, "least_direct_gap_eV": 6.45, "magnetic_order": "none"}, "notes_on_the_results": {"notes": ["Relaxed Ba₂SiO₄: space group Pnma, 28 atoms in the primitive cell, 15.46 Å³ per atom, 5.63 g/cm³", "Neighbours: Ba1 has 9 O at 2.65 to 3.08 Å. Ba2 has 10 O at 2.60 to 3.22 Å and 1 Si at 3.21 Å [1 more O at 3.56 Å]. Si has 4 O (1 at 1.62, 2 at 1.63 and 1 at 1.64 Å) [SiO₄ tetrahedron, angles 106 to 113°]. O1 has 1 Si at 1.64 Å and 5 Ba at 2.65 to 3.07 Å. O2 has 1 Si at 1.62 Å and 4 Ba (1 at 2.60, 1 at 2.83 and 2 at 3.08 Å). O3 has 1 Si at 1.63 Å and 5 Ba at 2.67 to 3.22 Å. The shortest Ba–Ba distance is 3.74 Å.", "Formation energy: −3.185 eV per atom, from bcc Ba (space group Im-3m), Si (space group Fd-3m) and O₂ molecules.", "Magnetism: no moments.", "r²SCAN had relaxed the crystal to 15.99 Å³ per atom.", "Band gap (HSEsol): 6.42 eV, indirect, from a point near k = (0, 0.3, 0) to Γ. The least direct gap is 6.45 eV, at Γ. On this structure r²SCAN's gap is 5.49 eV, and its least direct gap is 5.51 eV. Here k is in the reciprocal axes of the conventional cell."]}, "run_times": {"this_calculation": ["r²SCAN single point, 2 runs (28 atoms): 12 s (8 k-points) and 72 s (24 k-points, spin-polarised) on 4 vCPUs (Intel Xeon).", "r²SCAN single point, 2 runs (28 atoms, 90 k-points): 6 to 16 s each on 16 vCPUs (AMD EPYC).", "r²SCAN relaxation (28 atoms, 24 k-points, 6 steps): 45 s on 16 vCPUs (AMD EPYC).", "HSEsol relaxation (28 atoms, 8 k-points, 7 steps): 6.8 min on 16 vCPUs (Intel Xeon).", "r²SCAN single point with band energies (28 atoms, 24 k-points, bands at 57 k-points): 33 s on 16 vCPUs (AMD EPYC).", "r²SCAN single point with band energies, 2 runs (28 atoms, 24 k-points): 25 s (bands at 7 k-points) and 29 s (bands at 11 k-points) on 4 vCPUs (Intel Xeon).", "HSEsol single point with band energies (28 atoms, 18 k-points, bands at 1 k-point): 80 s on 16 vCPUs (AMD EPYC).", "Together these used 2.8 vCPU-hours."]}}